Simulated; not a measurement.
{"formula": "Rb2BrCl", "space_group": "R-3m", "property": "band gap", "method": {"name": "HSE06, without phonons or spin–orbit coupling, but for the values that name the coupling", "program": "dft"}, "notes": ["The change that spin–orbit coupling makes to the gap is from HSE06 made self-consistent with it."], "structure": {"cell": {"a": 4.733, "c": 23.203}, "sites": [["Rb", "6c", 0, 0, 0.2459], ["Br", "3a", 0, 0, 0], ["Cl", "3b", 0, 0, 0.5]], "relaxed_in": "r²SCAN+rVV10", "starting_structure": "a calculated one from the Alexandria database"}, "values": {"band_gap_eV": 5.71, "gap_type": "direct", "valence_top_at": "Γ", "conduction_bottom_at": "Γ", "least_direct_gap_eV": 5.71, "band_gap_with_spin_orbit_eV": 5.55, "least_direct_gap_with_spin_orbit_eV": 5.55}, "ground_state": {"method": "r²SCAN+rVV10", "program": "dft", "energy_above_hull_meV_per_atom": 7, "band_gap_eV": 5.01, "magnetic_order": "none"}, "notes_on_the_results": {"on_the_method": {"known_error": "In our tests on ten ionic halides to which it gave 4 to 6 eV, HSE06 was 1.1 to 2.6 eV narrower than the measured band gap."}}, "run_times": {"this_property": ["HSE06 single point (4 atoms, 32 k-points): 5 s on 16 vCPUs (Intel Xeon).", "r²SCAN+SOC single point with band energies (4 atoms, 49 k-points, with a search for the band edges over many further k-points): 4 s on 16 vCPUs (Intel Xeon).", "HSE06+SOC single point (4 atoms, 32 k-points): 23 s on 16 vCPUs (Intel Xeon).", "r²SCAN single point, 2 runs (4 atoms): 3 s (256 k-points) and 4 s (64 k-points) on 4 vCPUs.", "r²SCAN single point with band energies, 2 runs (4 atoms, 64 k-points): 5 s (bands at 3 k-points) and 8 s (bands at 48 k-points) on 4 vCPUs (Intel Xeon).", "Together these used 9.9 vCPU-minutes."]}}